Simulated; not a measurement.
{"material": "amorphous SiO₂/largely crystalline HfO₂ with an oxide layer of 75% Gd and 25% Sr", "family": "dipole layers between amorphous silica and largely crystalline hafnia", "design": {"dopant": "Sr", "codopant": "Gd", "share": 75}, "added_cations_1e14_per_cm2": {"Gd": 5.44, "Sr": 1.81}, "method": "Learned potentials made this structure. NEP89 quenched the two films, and PET-MAD relaxed them, and then, with every mass set to 25 u, melted the middle of the stack at 5000 K, held it at 3200 K for 4.5 ps, cooled it to 1400 K in 9 ps and then to 100 K, and relaxed it. r²SCAN in VASP at 420 eV (PAW, Γ point, dipole correction) then relaxed it for up to 12 steps, towards 0.12 eV/Å. Atoms tagged 0 stayed where the potentials put them, and those tagged 2 moved as one body. A threshold shift is the vacuum step of a blank, which is the same stack with a layer of HfO₂, less this stack's. The learned potential is poor for open 4f shells, so it melted Y in place of Gd, and only the DFT relaxation tells the two apart. There Gd is trivalent, with its 4f electrons held in the core, so their levels are left out of the gap. Our DFT code has no PAW file of Eu, Gd or Yb with 4f in the core, so VASP calculated these cells. The undoped ones are our DFT code's.", "check_against_measurements": "This method missed its check: for six elements, differences between mean shifts were 0.32 V off, where 0.25 was allowed and predicting no change gives 0.44. That supports a large change's direction, and not its size. The other quantities are unchecked. Measured with Gd alone, in other stacks: about −0.35 V from a cap of unknown dose, though +0.11 V without the gate's silicon overlayer (Caraveo-Frescas et al., Applied Physics Letters, 2012). Measured with Sr alone, in other stacks: the most negative of five caps of unknown dose (Kirsch et al., Applied Physics Letters, 2008), whose shifts were 0.25 to 0.6 V in size (Sivasubramani et al., VLSI Symposium 2007).", "limits": "There is no silicon channel, gate metal or fixed charge, and the layer was put at the interface by hand. The potentials have no explicit long-range electrostatics. PET-MAD's energies favour large dipoles more than r²SCAN's do, so it probably exaggerates differences between layers. The slab's free faces can set its gap. The melt's height is fixed by an assumed volume for each oxide, which the added thickness mostly repeats.", "note": "This is one small glass. Its step scatters from glass to glass by 0.6 to 1.2 V, depending on the layer, so only the mean of many is a prediction. A state's shares are of its weight inside VASP's PAW spheres, and another division would give other shares.", "zero_of_the_shifts": "The blank only adds HfO₂ to HfO₂, which should shift nothing, yet its vacuum step lies 0.26 ± 0.05 V from that of the stack with no layer, for an unknown cause. So the zero of these shifts is unsure by about that much, and those from the blank were mostly more negative than the measured ones.", "threshold_shift_of_all_cells_V": {"mean": -0.618, "standard_error": 0.074, "cells": 128, "mean_from_the_stack_with_no_layer": -0.353}, "r2SCAN": {"vacuum_step_hafnia_less_silica_eV": -0.701, "slab_gap_eV": 4.49, "highest_filled_state_shares": {"Si": 0.0, "O": 0.89, "Hf": 0.05, "Sr": 0.01, "Gd": 0.04}, "lowest_empty_state_shares": {"Si": 0.01, "O": 0.18, "Hf": 0.77, "Sr": 0.01, "Gd": 0.04}, "threshold_shift_V": -0.26, "largest_force_left_eV_per_angstrom": 0.056, "dopants": {"Gd": {"effective_coordination_number": 5.25, "oxygen_bond_angstrom": 2.311, "share_of_its_oxygens_on_Si": 0.45, "share_of_its_oxygens_on_Hf": 0.45}, "Sr": {"effective_coordination_number": 5.03, "oxygen_bond_angstrom": 2.542, "share_of_its_oxygens_on_Si": 0.64, "share_of_its_oxygens_on_Hf": 0.45}}, "Si_O_Si_bridges": 43, "oxygens_on_one_Si": 10, "O_O_bonds": 0}, "structure_from_the_learned_potentials": {"cell_angstrom": [10.5, 10.5, 29.0], "elements": "Si O Si O O Si Si O Si O O O O Si O Si O O O O Si O Si O O Si Si Si O O O O Si O O Si O O O Si O O O Si O Si O O O O O O O Si Si O O O O O O O Si Si Si O Si O O Si O O Hf Hf Hf Hf Hf O O O Hf Hf O Hf Hf O O O O O O Hf O O O O O O Hf Hf O Hf O O O O O O Hf O O O Hf O Hf O Hf Hf O O O O O Hf O Hf O O O O O Hf Hf O Hf Hf O O O O O O O O Sr Sr O Gd O O O O O Gd O Gd Gd O O Gd Gd O O", "tags": "1111001010010000000001011110000101010010101000101011001100011111111100112221222221112211211212121111121211121212221211212212121212211221211121221111111111111111111", "positions_angstrom": [[7.883, 5.152, 8.729], [7.8, 2.383, 11.871], [2.35, 1.986, 13.628], [3.748, 1.576, 14.315], [0.617, 8.298, 5.625], [5.634, 7.336, 8.305], [5.424, 5.932, 12.952], [6.863, 6.361, 8.755], [0.443, 10.324, 13.246], [8.092, 10.269, 7.701], [0.619, 5.64, 5.76], [5.045, 7.95, 9.691], [3.835, 1.949, 5.134], [0.667, 4.243, 6.59], [4.625, 6.351, 7.479], [8.202, 0.136, 6.106], [4.425, 3.103, 7.376], [7.179, 9.641, 5.294], [0.771, 4.534, 8.189], [8.822, 2.155, 8.335], [4.677, 1.736, 8.214], [8.012, 4.428, 10.186], [8.435, 2.931, 6.968], [2.858, 9.034, 8.944], [6.618, 4.8, 12.448], [1.145, 7.641, 10.992], [3.049, 1.012, 10.698], [1.352, 7.004, 6.22], [7.817, 1.752, 5.984], [5.42, 7.312, 5.133], [9.778, 3.491, 6.268], [1.847, 9.668, 12.873], [3.579, 0.453, 5.777], [7.461, 10.38, 12.766], [2.006, 3.444, 6.158], [3.74, 8.69, 10.268], [9.753, 10.49, 5.626], [1.272, 7.04, 7.854], [2.763, 7.701, 11.152], [5.799, 8.831, 5.699], [3.919, 10.138, 11.03], [2.869, 7.014, 5.672], [2.537, 1.892, 11.987], [7.788, 0.97, 8.749], [6.238, 1.427, 8.538], [0.658, 9.84, 6.122], [8.705, 6.963, 13.945], [2.009, 0.063, 5.568], [9.277, 5.986, 8.478], [0.725, 9.852, 7.731], [8.136, 0.444, 10.227], [9.909, 0.61, 12.251], [3.978, 0.544, 7.355], [3.627, 3.347, 5.98], [10.201, 7.512, 13.826], [1.675, 0.65, 9.896], [5.976, 8.555, 7.292], [4.214, 4.76, 5.381], [7.401, 4.099, 7.491], [0.097, 7.848, 16.592], [0.246, 7.362, 12.28], [3.952, 1.89, 9.675], [7.923, 4.007, 11.772], [0.371, 5.99, 8.713], [8.304, 0.821, 11.811], [0.852, 6.179, 10.245], [1.42, 9.754, 9.135], [9.134, 4.376, 12.781], [4.566, 9.791, 5.216], [4.319, 6.324, 5.876], [1.99, 3.461, 14.122], [0.509, 8.822, 10.113], [6.891, 4.409, 22.335], [9.479, 2.656, 23.434], [4.228, 9.658, 23.426], [2.652, 4.299, 18.362], [9.481, 9.655, 23.431], [8.332, 0.909, 23.859], [5.482, 6.157, 21.851], [2.761, 6.158, 22.046], [1.645, 4.409, 22.338], [5.55, 6.235, 19.661], [8.734, 4.503, 16.466], [0.032, 2.614, 19.739], [9.478, 6.154, 23.433], [5.522, 4.412, 23.81], [9.001, 9.442, 18.565], [1.454, 4.352, 20.17], [0.272, 7.911, 23.8], [4.159, 4.707, 19.61], [6.427, 5.935, 17.917], [1.645, 7.909, 22.33], [0.921, 7.914, 20.148], [8.331, 4.409, 23.862], [1.23, 10.167, 18.003], [0.272, 4.404, 23.808], [8.993, 6.405, 18.631], [1.485, 0.984, 20.207], [1.728, 6.74, 16.283], [2.706, 0.98, 18.272], [4.52, 7.887, 18.854], [6.894, 7.904, 22.332], [4.161, 0.704, 19.657], [2.758, 2.661, 22.05], [6.652, 0.904, 20.171], [6.616, 2.585, 18.147], [7.412, 7.979, 16.029], [0.234, 2.651, 21.852], [5.305, 2.668, 19.638], [8.012, 6.155, 22.04], [6.645, 7.928, 20.266], [5.479, 2.667, 21.85], [6.895, 0.909, 22.332], [2.758, 9.659, 22.038], [0.242, 9.814, 19.666], [5.521, 0.91, 23.799], [7.971, 0.836, 18.485], [5.426, 9.575, 19.699], [8.332, 7.902, 23.859], [9.422, 4.355, 19.886], [8.007, 2.66, 22.045], [3.082, 7.912, 23.857], [8.048, 0.882, 16.451], [4.229, 2.66, 23.436], [1.33, 5.911, 18.126], [1.642, 0.908, 22.332], [9.444, 0.899, 19.997], [3.081, 0.907, 23.857], [3.024, 5.055, 16.47], [0.23, 9.66, 21.846], [5.522, 7.909, 23.803], [8.84, 7.906, 17.344], [8.003, 4.399, 18.347], [3.081, 4.412, 23.867], [4.23, 6.159, 23.436], [0.153, 6.032, 19.756], [5.481, 9.654, 21.843], [6.267, 9.954, 17.941], [9.133, 2.566, 18.234], [6.664, 4.378, 20.134], [0.237, 6.154, 21.853], [1.346, 2.665, 18.056], [0.272, 0.904, 23.806], [8.004, 9.656, 22.05], [10.019, 2.333, 16.053], [1.113, 4.889, 12.492], [6.14, 3.187, 15.152], [7.035, 8.577, 13.791], [5.747, 7.403, 12.448], [0.824, 6.499, 14.487], [3.207, 7.949, 15.921], [3.997, 5.182, 12.893], [10.113, 9.154, 14.083], [3.296, 9.844, 14.768], [5.422, 9.549, 14.996], [4.19, 4.074, 14.835], [7.672, 4.899, 14.675], [3.697, 0.318, 16.705], [1.051, 1.066, 14.238], [5.359, 7.955, 16.732], [5.914, 1.169, 16.031], [3.932, 2.719, 18.073], [5.725, 5.965, 14.618]]}, "structure_after_r2SCAN": {"cell_angstrom": [10.5, 10.5, 29.0], "elements": "Si O Si O O Si Si O Si O O O O Si O Si O O O O Si O Si O O Si Si Si O O O O Si O O Si O O O Si O O O Si O Si O O O O O O O Si Si O O O O O O O Si Si Si O Si O O Si O O Hf Hf Hf Hf Hf O O O Hf Hf O Hf Hf O O O O O O Hf O O O O O O Hf Hf O Hf O O O O O O Hf O O O Hf O Hf O Hf Hf O O O O O Hf O Hf O O O O O Hf Hf O Hf Hf O O O O O O O O Sr Sr O Gd O O O O O Gd O Gd Gd O O Gd Gd O O", "tags": "1111001010010000000001011110000101010010101000101011001100011111111100112221222221112211211212121111121211121212221211212212121212211221211121221111111111111111111", "positions_angstrom": [[7.881, 5.151, 8.732], [7.698, 2.344, 11.811], [2.295, 1.909, 13.599], [3.705, 1.525, 14.272], [0.617, 8.298, 5.625], [5.634, 7.336, 8.305], [5.313, 5.863, 12.884], [6.863, 6.361, 8.755], [0.374, 10.235, 13.163], [8.092, 10.269, 7.701], [0.619, 5.64, 5.76], [5.061, 7.961, 9.68], [3.835, 1.949, 5.134], [0.667, 4.243, 6.59], [4.625, 6.351, 7.479], [8.202, 0.136, 6.106], [4.425, 3.103, 7.376], [7.179, 9.641, 5.294], [0.771, 4.534, 8.189], [8.822, 2.155, 8.335], [4.677, 1.736, 8.214], [7.982, 4.407, 10.174], [8.435, 2.931, 6.968], [2.858, 9.014, 8.946], [6.521, 4.757, 12.382], [1.168, 7.637, 11.027], [3.042, 0.996, 10.678], [1.352, 7.004, 6.22], [7.817, 1.752, 5.984], [5.42, 7.312, 5.133], [9.778, 3.491, 6.268], [1.727, 9.56, 12.661], [3.579, 0.453, 5.777], [7.375, 10.363, 12.741], [2.006, 3.444, 6.158], [3.75, 8.67, 10.27], [9.753, 10.49, 5.626], [1.272, 7.04, 7.854], [2.794, 7.655, 11.137], [5.799, 8.831, 5.699], [3.918, 10.128, 11.017], [2.869, 7.014, 5.672], [2.509, 1.86, 11.964], [7.788, 0.97, 8.749], [6.238, 1.427, 8.538], [0.658, 9.84, 6.122], [8.667, 6.879, 13.859], [2.009, 0.063, 5.568], [9.282, 5.975, 8.496], [0.725, 9.852, 7.731], [8.124, 0.408, 10.211], [9.824, 0.596, 12.257], [3.978, 0.544, 7.355], [3.627, 3.347, 5.98], [10.166, 7.416, 13.802], [1.673, 0.636, 9.869], [5.976, 8.555, 7.292], [4.214, 4.76, 5.381], [7.401, 4.099, 7.491], [-0.035, 7.688, 16.493], [0.233, 7.272, 12.265], [3.949, 1.89, 9.672], [7.837, 3.965, 11.749], [0.38, 5.991, 8.726], [8.229, 0.797, 11.793], [0.884, 6.17, 10.242], [1.415, 9.725, 9.135], [9.041, 4.294, 12.782], [4.566, 9.791, 5.216], [4.319, 6.324, 5.876], [1.859, 3.355, 14.118], [0.511, 8.783, 10.106], [6.871, 4.301, 22.232], [9.458, 2.548, 23.33], [4.208, 9.55, 23.323], [2.622, 4.202, 18.303], [9.461, 9.547, 23.328], [8.312, 0.801, 23.756], [5.462, 6.048, 21.747], [2.74, 6.05, 21.942], [1.624, 4.301, 22.234], [5.537, 6.128, 19.584], [8.73, 4.41, 16.441], [0.019, 2.498, 19.653], [9.458, 6.046, 23.329], [5.502, 4.303, 23.706], [9.0, 9.327, 18.485], [1.438, 4.245, 20.081], [0.252, 7.802, 23.696], [4.148, 4.629, 19.507], [6.411, 5.813, 17.837], [1.625, 7.801, 22.226], [0.899, 7.8, 20.05], [8.31, 4.301, 23.758], [1.227, 10.043, 17.93], [0.251, 4.296, 23.704], [8.954, 6.292, 18.596], [1.474, 0.877, 20.111], [1.643, 6.627, 16.241], [2.682, 0.879, 18.21], [4.498, 7.769, 18.805], [6.874, 7.795, 22.228], [4.161, 0.574, 19.55], [2.738, 2.552, 21.946], [6.647, 0.792, 20.083], [6.594, 2.46, 18.074], [7.367, 7.8, 15.941], [0.213, 2.543, 21.748], [5.297, 2.552, 19.552], [7.992, 6.046, 21.936], [6.638, 7.818, 20.169], [5.459, 2.558, 21.747], [6.875, 0.8, 22.228], [2.737, 9.551, 21.935], [0.227, 9.695, 19.573], [5.501, 0.802, 23.695], [7.969, 0.709, 18.416], [5.417, 9.453, 19.61], [8.312, 7.793, 23.756], [9.417, 4.231, 19.809], [7.987, 2.552, 21.941], [3.061, 7.804, 23.753], [8.044, 0.771, 16.388], [4.208, 2.552, 23.332], [1.276, 5.793, 18.057], [1.622, 0.8, 22.228], [9.443, 0.783, 19.9], [3.061, 0.799, 23.754], [2.992, 4.995, 16.433], [0.21, 9.552, 21.742], [5.502, 7.801, 23.699], [8.746, 7.775, 17.308], [7.999, 4.278, 18.306], [3.061, 4.304, 23.763], [4.21, 6.051, 23.332], [0.118, 5.923, 19.683], [5.46, 9.546, 21.74], [6.275, 9.819, 17.869], [9.104, 2.452, 18.173], [6.65, 4.265, 20.044], [0.217, 6.046, 21.749], [1.329, 2.564, 17.972], [0.252, 0.795, 23.702], [7.984, 9.548, 21.946], [9.996, 2.245, 15.98], [1.052, 4.787, 12.424], [6.113, 3.124, 15.102], [6.982, 8.492, 13.71], [5.62, 7.341, 12.382], [0.779, 6.371, 14.44], [3.091, 7.854, 15.868], [3.893, 5.095, 12.826], [10.083, 9.066, 14.032], [3.224, 9.734, 14.703], [5.354, 9.422, 14.928], [4.127, 3.984, 14.79], [7.62, 4.874, 14.668], [3.661, 0.22, 16.636], [1.064, 0.902, 14.187], [5.284, 7.778, 16.634], [5.886, 1.074, 15.976], [3.897, 2.617, 18.036], [5.607, 5.912, 14.554]]}, "run_times": ["melt and quench of 2 cells with the learned potential PET-MAD, 64 runs (163 atoms): 2,127 to 6,183 s each on 4 vCPUs (AMD EPYC, Intel Xeon).", "r²SCAN relaxation in VASP, 128 runs (163 atoms): 764 to 6,133 s each on 16 vCPUs (AMD EPYC, Intel Xeon).", "HSE06 single point in VASP, 4 runs (163 atoms): 1,410 to 1,821 s each on 16 vCPUs (AMD EPYC, Intel Xeon)."]}